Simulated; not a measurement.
{"formula": "Ag8SeS2", "space_group": "C2/m", "property": "relaxed structure and formation energy", "method": {"name": "r²SCAN", "program": "dft", "known_error": "On compounds other than oxides and halides in our tests, it missed measured formation enthalpies by 0.06 eV per atom and volumes by 1.6% on average. Its competing phases and elements may have used any of our builds. Put on one zero, their energies agreed within 0.13 meV per atom in nine of ten, but about one magnetic run in fifty ended in another state."}, "notes": ["DFT took every step of the relaxation. No distortion of lower symmetry was looked for, except any that an order of spins or orbitals brings, so the crystal may be unstable against one.", "The hull is built from a list of measured and predicted phases of these elements, in the same method. Most of those were relaxed by a learned potential and then loosely by DFT, which in a few left the potential's cell as it was.", "In our tests the cohesive energies of 22 transition metals missed by 0.4 eV per atom on average, and a compound carries its elements' errors in proportion.", "The states at the Fermi level are averaged over about 0.1 eV.", "A label such as Ag1 counts that element's sites, in the structure's order.", "The formation energy is relative to fcc Ag, trigonal Se and orthorhombic S₈.", "Our list of phases has no other structure of this formula, so none was compared."], "caution": "Some of these results are doubtful; see the notes after them.", "structure": {"cell": {"a": 13.573, "b": 4.64, "c": 7.808, "beta": 117.97}, "sites": [["Ag", "4i", 0.1253, 0, 0.5698], ["Ag", "4i", 0.1926, 0, 0.9932], ["Ag", "4i", 0.3599, 0, 0.8391], ["Ag", "4i", 0.4272, 0, 0.2368], ["Se", "2a", 0, 0, 0], ["S", "4i", 0.3648, 0, 0.5175]], "relaxed_in": "r²SCAN", "before_relaxation": {"source": "a calculated one from the Alexandria database", "space_group": "C2/m", "cell": {"a": 13.687, "b": 4.673, "c": 7.869, "beta": 117.8}, "sites": [["Ag", "4i", 0.1273, 0, 0.5749], ["Ag", "4i", 0.1937, 0, 0.9972], ["Ag", "4i", 0.3641, 0, 0.8397], ["Ag", "4i", 0.4299, 0, 0.2392], ["Se", "2a", 0, 0, 0], ["S", "4i", 0.3639, 0, 0.5149]]}}, "values": {"formation_energy_eV_per_atom": -0.02, "energy_above_hull_meV_per_atom": 85, "cohesive_energy_eV_per_atom": 2.87, "band_gap_eV": 0.0, "states_at_fermi_level_per_eV_per_atom": 0.14, "unenhanced_sommerfeld_coefficient_mJ_per_K2_per_mol_of_atoms": 0.34, "density_g_per_cm3": 7.69, "volume_Å3_per_atom": 19.74, "magnetic_order": "none", "dimensions_of_bonding": 3, "is_polar": false, "nearest_neighbours_Å": {"Ag–S": 2.44, "Ag–Se": 2.64}, "neighbours": {"Ag1": "2 S at 2.44 Å (144° apart) and 5 Ag at 2.88 to 3.05 Å", "Ag2": "1 Se at 2.64 Å and 9 Ag at 2.77 to 3.03 Å", "Ag3": "1 S at 2.54 Å, 6 Ag at 2.80 to 3.21 Å and 2 Se at 2.89 Å", "Ag4": "2 S at 2.56 and 2.69 Å, 7 Ag at 2.80 to 3.21 Å and 2 Se at 3.39 Å", "Se": "10 Ag (2 at 2.64, 4 at 2.89 and 4 at 3.39 Å)", "S": "5 Ag at 2.44 to 2.69 Å"}, "lowest_mixture_of_other_formulas": [{"formula": "Ag2S", "space_group": "Cmcm", "share_of_atoms": 0.545, "formation_energy_eV_per_atom": -0.125, "structure_is_from": "the Materials Project"}, {"formula": "Ag2Se", "space_group": "P2_12_12_1", "share_of_atoms": 0.273, "formation_energy_eV_per_atom": -0.132, "structure_is_from": "the Materials Project"}, {"formula": "Ag", "share_of_atoms": 0.182}], "energy_above_that_mixture_meV_per_atom": 85, "lower_form_from_a_second_start": {"space_group": "C2/m", "cell": {"a": 14.972, "b": 4.099, "c": 8.785, "beta": 129.26}, "sites": [["Ag", "4i", 0.1164, 0, 0.6677], ["Ag", "4i", 0.2173, 0, 1.0751], ["Ag", "4i", 0.331, 0, 0.7386], ["Ag", "4i", 0.4449, 0, 0.178], ["Se", "2a", 0, 0, 0], ["S", "4i", 0.3568, 0, 0.4752]]}}, "notes_on_the_results": {"notes": ["Through its 0 to 2 Se and 0 to 2 S, each Ag shares a face with 0 to 1 Ag, edges with 0 to 3 Ag, and corners with 8 to 17 Ag (Ag–S/Se–Ag 56 to 180°).", "Started from a learned potential's guess instead, DFT relaxes the crystal into another form, with space group C2/m and 18.98 Å³ per atom, which is 16 meV per atom lower, and which the energy above the hull doesn't count.", "Neighbours in that form: Ag1 has 2 S at 2.56 Å and 7 Ag at 2.80 to 2.91 Å. Ag2 has 1 S at 2.72 Å, 10 Ag at 2.86 to 2.98 Å and 1 Se at 2.88 Å. Ag3 has 3 S (1 at 2.58 and 2 at 2.99 Å), 5 Ag at 2.86 to 3.08 Å and 2 Se at 2.92 Å. Ag4 has 1 S at 2.58 Å, 7 Ag at 2.86 to 3.08 Å and 2 Se at 2.99 Å. Se has 10 Ag (2 at 2.88, 4 at 2.92 and 4 at 2.99 Å). S has 7 Ag at 2.56 to 2.99 Å.", "The other values and the later notes are of the crystal, and not of that form.", "No lower state came from starting with parallel or opposed spins."]}, "run_times": {"relaxation_and_ground_state": ["The learned potential PET-MAD, first guess at the structure, which DFT may not use (11 atoms): 18 s on 4 vCPUs (AMD EPYC).", "r²SCAN single point, 8 runs (11 atoms): from 18 s (45 k-points, spin-polarised) to 31 s (216 k-points, light settings) on 4 vCPUs (Intel Xeon), summing to 3.4 min.", "r²SCAN single point, 16 runs: from 10 s (11 atoms, 160 k-points, spin-polarised, light settings) to 59 s (22 atoms, 96 k-points, spin-polarised, light settings) on 16 vCPUs (Intel Xeon), summing to 7.5 min.", "r²SCAN relaxation, 3 runs (11 atoms): from 9 s (72 k-points, 5 steps) to 33 s (200 k-points, 6 steps) on 16 vCPUs (Intel Xeon), summing to 67 s.", "r²SCAN single point with band energies (11 atoms, 200 k-points, bands at 298 k-points): 30 s on 16 vCPUs (Intel Xeon).", "Together these used 2.7 vCPU-hours."]}}